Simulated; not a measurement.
{"formula": "Y8GeSi3Se4", "space_group": "R-3m", "property": "band gap", "method": {"name": "HSE06, without phonons or spin–orbit coupling", "program": "dft", "known_error": "In our tests HSE06 closed several narrow gaps, of up to 0.3 eV, and an optical one of 0.75 eV. A zero can also be false where the real crystal has a lower symmetry."}, "notes": ["The calculation keeps the crystal's symmetry, so it could miss a gap that needs orbitals or charges to order, or atoms to pair."], "values": {"band_gap_eV": 0.0}, "structure": {"cell": {"a": 8.237, "c": 20.402}, "sites": [["Y", "6c", 0, 0, 0.2551], ["Y", "18h", 0.1664, 0.8336, 0.5884], ["Ge", "3a", 0, 0, 0], ["Si", "9e", 0.5, 0, 0], ["Se", "3b", 0, 0, 0.5], ["Se", "9d", 0.5, 0, 0.5]], "relaxed_in": "r²SCAN", "starting_structure": "a calculated one from the Alexandria database"}, "ground_state": {"method": "r²SCAN", "program": "dft", "energy_above_hull_meV_per_atom": 25, "band_gap_eV": 0.0, "magnetic_order": "none"}, "notes_on_the_results": {"notes": ["The valence and conduction bands overlap, by at least 0.40 eV."]}, "run_times": {"this_property": ["HSE06 single point with band energies (16 atoms, 50 k-points, bands at 8 k-points): 99 s on 16 vCPUs (Intel Xeon)."]}}